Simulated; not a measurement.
{"formula": "CuAlTe2", "space_group": "I-42d", "property": "relaxed structure and ground state", "method": {"name": "revPBE+D3", "program": "dft", "in_general": "The crystal is relaxed with density functional theory in a plane-wave PAW code, using revPBE+D3, with spin. That is revPBE, a GGA functional, with the D3(BJ) correction for dispersion forces. DFT starts from a learned potential's guess (PET-MAD or PET-OMat) where that lies near the starting structure, and from the starting structure too where the guess goes far. A few collinear magnetic orders are tried wherever a moment survives, and the relaxation keeps the starting symmetry unless such an order lowers it. All this is at 0 K, for perfectly ordered crystals, without zero-point energy, spin–orbit coupling or a Hubbard U.", "caveats": ["Spin–orbit coupling, which is left out, may narrow this gap. In our tests on 257 tellurides, pooled over methods from PBE and r²SCAN to hybrids and G₀W₀, it took 0.2 eV off the gap in the median, and up to 0.6."]}, "values": {"volume_Å3_per_atom": 26.42, "density_g_per_cm3": 5.43, "formation_energy_eV_per_atom": -0.173, "band_gap_eV": 1.42, "least_direct_gap_eV": 1.42, "magnetic_order": "none"}, "structure": {"cell": {"a": 5.969, "c": 11.865}, "sites": [["Cu", "4a", 0, 0, 0], ["Al", "4b", 0, 0, 0.5], ["Te", "8d", 0.241, 0.25, 0.125]], "relaxed_in": "revPBE+D3", "starting_structure": "a calculated one from the Materials Project", "before_relaxation": {"space_group": "I-42d", "cell": {"a": 6.035, "c": 12.012}, "sites": [["Cu", "4a", 0, 0, 0], ["Al", "4b", 0, 0, 0.5], ["Te", "8d", 0.2416, 0.25, 0.125]]}}, "measured": ["Measured at an unlisted temperature: a = 5.976 Å and c = 11.804 Å (Hahn et al., Zeitschrift für anorganische und allgemeine Chemie 271, 153, 1953; COD 1542203). The relaxed volume is 0.3% larger. Only the cell is compared, since that entry's coordinates are uncertain."], "notes_on_the_results": {"notes": ["Relaxed CuAlTe₂: space group I-42d, 8 atoms in the primitive cell, 26.42 Å³ per atom, 5.43 g/cm³", "Neighbours: Cu has 4 Te at 2.55 Å [CuTe₄ tetrahedron]. Al has 4 Te at 2.61 Å [AlTe₄ tetrahedron]. Te has 2 Cu at 2.55 Å and 2 Al at 2.61 Å.", "Formation energy: −0.173 eV per atom, from fcc Cu (space group Fm-3m), fcc Al (space group Fm-3m) and trigonal Te (space group P3_121).", "Magnetism: no moments survive from a start with parallel spins.", "Band gap (revPBE+D3): 1.42 eV, direct, at Γ. Spin–orbit coupling, which is left out, may narrow this gap. In our tests on 257 tellurides, pooled over methods from PBE and r²SCAN to hybrids and G₀W₀, it took 0.2 eV off the gap in the median, and up to 0.6."]}, "run_times": {"this_calculation": ["revPBE+D3 single point, 2 runs (8 atoms): 12 s (75 k-points, spin-polarised) and 13 s (200 k-points) on 4 vCPUs (AMD EPYC).", "revPBE+D3 relaxation (8 atoms, 75 k-points, 5 steps): 8 s on 4 vCPUs (AMD EPYC).", "revPBE+D3 single point with band energies, 2 runs (8 atoms, 75 k-points): 8 s (bands at 27 k-points) and 12 s (bands at 49 k-points) on 4 vCPUs (AMD EPYC).", "s-dftd3, D3 dispersion energies at several volumes (8 atoms): 1 s on 4 vCPUs (Intel Xeon).", "Together these used 3.6 vCPU-minutes."]}}